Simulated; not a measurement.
{"film": "amorphous Hf₂Si₂O₅N₂", "gas": "NH₃", "bond": "Si–O", "reaction": "Si–O + NH₃ → Si–NH₂ + H–O", "method": "Plane-wave PAW DFT in VASP 6.6.1, at Γ, in fixed periodic cells with one molecule and no spin. The learned potential PET-MAD, with D3(BJ), proposed paths from each bond's roomiest sides, chose the bonds that DFT repeats, and chose the optimiser's steps. r²SCAN+rVV10 converged every minimum and saddle on its own forces at 400 eV, and relaxed down both sides of each saddle. Vibrations, and the energies that an outcome or a doubt quotes, are also at those settings. The other energies are single points at those structures, at 600 eV and with harder PAW datasets for most non-metals, in r²SCAN+rVV10, r²SCAN, rev-vdW-DF2 and PBE0-D3(BJ), of which the last three may prefer other structures. The top and the products were also tried as a triplet and with opposed spins, in r²SCAN+rVV10.", "cells": "The film is modelled by 6 periodic cells, with no surface, which were chosen from 12 for a low energy, a wide gap and few dangling bonds. First the learned potential PET-MAD-S 1.6 quenched them from the melt at a median of about 70 K/ps, with springs to keep hot anions from pairing. r²SCAN, in an earlier build of our DFT code, then aged each by keeping whichever of over 100 local disturbances lowered it, and r²SCAN+rVV10 relaxed it to zero stress. This record uses 3 of them, with their atoms relaxed again in VASP.", "atoms_in_a_cell": {"Hf": 20, "N": 20, "O": 50, "Si": 20}, "check_against_measurements": "These reactions missed our check against the literature, which is thin, and covers only H₂O and H₂ at Si–O, Ge–O, Si–Si and Si–N. With zero-point energies, r²SCAN+rVV10's lowest energies of reaction were 0.5 to 1.6 eV under four measured enthalpies, in silica, a sodium silicate and amorphous silicon, with one sign right. That mean error of 1.1 eV, or 530% of their size, misses both our first mark of 35% and the looser 0.3 eV that replaced it. Looking afterwards, we found each measured value between our lowest and typical ones, so these quickly made cells' most strained bonds are probably weaker than those that such measurements see. Only two of three measured orders were right, as H₂ came out harder to free from silicon than from its nitride. Two barriers met their mark of 25% on average, which says little: H₂'s release from silicon was 36% too high, and SiO₂'s typical barrier for H₂O matched a value that a model only extrapolates from the growth of cracks.", "known_errors": "In 14 such reactions of small molecules, all four functionals put the top too low against CCSD(T), by 0.16 to 0.23 eV on average (12 to 18%). So their agreement doesn't bound the error, and a rate may be 10³ to 10⁴ times too high at 25 °C, though tunnelling would raise the true one. Their energies of reaction were 0.03 to 0.05 eV off (4 to 8%). At 26 bonds in films, none of them a sulphide or selenide, our second DFT code agreed in r²SCAN+rVV10 to about 0.01 eV (1 to 2%). So did a 2×2×2 mesh, but for In₂O₃ and silicon's Si–Si, where it was 0.05 to 0.08 eV higher (3 to 13%). The search can miss the molecule's lowest pose near a bond, which leaves a barrier too low. The rest is by the learned potential. In a cell twice as wide, tops moved by 0.05 eV on average (3%) and products by 0.08 eV (13%), mostly down. The choice of random bonds leaves a typical value unsure by about 0.2 eV (11% of a top, and 27% of an energy of reaction), and a lowest value depends on these cells' few most strained bonds. The search is less sure in a film with a metal. In three of six such cases, twice the effort found a top or products 0.3 to 0.4 eV lower (about half the lowest values' mean size). It moved medians by up to 0.4 eV (45% of their mean size) for H₂O, and by up to 1.9 eV (160%) for HBr in Al₂O₃, so a large molecule's typical values in a dense film mean little.", "definitions": "The molecule H–Y splits across one of the film's bonds M–X, to give M–Y and X–H. Here M is Si, X is O, and Y is the molecule's N. In a silicate X may have no second Si, so that the reaction there cuts no bridge between two Si. Energies over the free gas include the strain of making room in a cell of fixed volume, which a surface would spare, and which can outweigh the bonds' own energies in a dense film or for a large molecule. The molecule reacts alone, inside the film. A second molecule, a surface, a charge or a radical can lower the barrier greatly. Other reactions, as where H goes to an atom that isn't bonded to M, weren't searched, and may be easier or end lower. These products too may lie lower once they have moved further apart. The top is the path's highest saddle, and the barrier counts from the lowest minimum found before it, which is usually the intact molecule near the bond or bound to M. Its way through the film to that minimum isn't included, and may be the slower step. The potential also proposed other forms of the molecule and of the products near the path's two ends, and the ways between those and the path weren't followed. The energy of reaction is that of the products' lowest form found. Where the film relaxed lower once the gas was taken away, energies count from that. Rates are for one bond, by harmonic transition-state theory, with no tunnelling or back reaction. Only the molecule, M, X and X's own H vibrate, none more softly than 60 cm⁻¹. A prefactor goes with the barrier as given, and so holds the zero-point term. The rate at 1 bar is the rate once there times the chance that a molecule is there, in equilibrium with an ideal gas, and free energies have each gas at 1 bar. The film needn't last at these temperatures.", "search": "The cells have 149 such bonds. The potential searched 24 at random, and 24 more whose tops or products were their cell's lowest in a quicker look at the rest. At the random ones it found a saddle at 22, products that didn't last at 1 and other bonds reacting too or instead at 1. Those counts aren't DFT's. At each bond with a barrier the potential then tried eight more poses of the intact molecule, and any in which the film had moved far or settled was passed over. DFT relaxed the lowest if it looked likely to add at least 0.08 eV and a tenth to the barrier, beyond any lasting change of the film at the path's start. ", "summary_eV": {"the lowest top over the free gas": {"r²SCAN+rVV10": 0.43, "r²SCAN": 0.79, "rev-vdW-DF2": 0.52, "PBE0-D3(BJ)": 0.43}, "the barrier at the bond with the lowest top": {"r²SCAN+rVV10": 1.91, "r²SCAN": 1.93, "rev-vdW-DF2": 1.77, "PBE0-D3(BJ)": 1.88}, "the lowest energy of reaction": {"r²SCAN+rVV10": -0.27, "r²SCAN": 0.1, "rev-vdW-DF2": -0.19, "PBE0-D3(BJ)": -0.27}, "a typical top over the free gas": {"r²SCAN+rVV10": 2.79, "r²SCAN": 3.13, "rev-vdW-DF2": 2.9, "PBE0-D3(BJ)": 2.63, "note": "It's over 3 bonds. A doubt at one of them: The path's stretches weren't all joined by saddles' own descents, so it may have a further hump. A doubt at one of them: With the gas taken from the path's start, the film relaxes to a form 0.71 eV over its first, so energies over the bare film may be too high by as much, and the barrier off by as much. The path's stretches weren't all joined by saddles' own descents, so it may have a further hump. A doubt at one of them: The path's stretches weren't all joined by saddles' own descents, so it may have a further hump."}, "a typical barrier": {"r²SCAN+rVV10": 1.99, "r²SCAN": 1.97, "rev-vdW-DF2": 1.9, "PBE0-D3(BJ)": 1.9, "note": "It's over 3 bonds. A doubt at one of them: The path's stretches weren't all joined by saddles' own descents, so it may have a further hump. A doubt at one of them: With the gas taken from the path's start, the film relaxes to a form 0.71 eV over its first, so energies over the bare film may be too high by as much, and the barrier off by as much. The path's stretches weren't all joined by saddles' own descents, so it may have a further hump. A doubt at one of them: The path's stretches weren't all joined by saddles' own descents, so it may have a further hump."}, "a typical energy of reaction": {"r²SCAN+rVV10": 0.93, "r²SCAN": 1.25, "rev-vdW-DF2": 1.23, "PBE0-D3(BJ)": 0.76, "note": "It's over 3 bonds. A doubt at one of them: With the gas taken from the path's start, the film relaxes to a form 0.71 eV over its first, so energies over the bare film may be too high by as much, and the barrier off by as much."}}, "methods_agree_on": {"the sign of the lowest energy of reaction": false, "the sign of a typical energy of reaction": true, "the order of the bonds' tops": false, "the order of their energies of reaction": true}, "bonds": [{"cell": 1, "atoms_M_and_X": [92, 84], "chosen_for": "being typical", "outcome": "The path has 2 saddles. The barrier counts from another minimum of the molecule's, which lies 0.57 eV under the path's start. The molecule rests on another atom than M, and the barrier includes its move from there, where it may split more easily.", "over_the_free_gas_and_the_bare_film_eV": {"before the top": {"r²SCAN+rVV10": 1.37, "r²SCAN": 1.73, "rev-vdW-DF2": 1.44, "PBE0-D3(BJ)": 1.35}, "top": {"r²SCAN+rVV10": 3.05, "r²SCAN": 3.41, "rev-vdW-DF2": 3.03, "PBE0-D3(BJ)": 2.98}, "products": {"r²SCAN+rVV10": 0.65, "r²SCAN": 0.98, "rev-vdW-DF2": 0.92, "PBE0-D3(BJ)": 0.5}}, "barrier_eV": {"r²SCAN+rVV10": 1.67, "r²SCAN": 1.67, "rev-vdW-DF2": 1.59, "PBE0-D3(BJ)": 1.63}, "r²SCAN+rVV10": {"zero-point_energies_to_add_eV": {"before the top": 0.21, "top": 0.04, "products": 0.15}, "top's_imaginary_wavenumber_with_the_rest_of_the_film_held_per_cm": 938, "each_step's_start,_saddle_and_end_over_the_path's_start,_at_the_search's_settings,_eV": [[0.0, 1.09, 0.27], [-0.7, -0.24, -1.3]], "bare_film": {"M's_neighbours_Å": "O 1.59, O 1.62, O 1.65, O 1.66", "X's_neighbours_Å": "Si 1.59, Hf 2.00", "angles_at_X_from_M_degrees": [129], "distances_Å": {"M–X": 1.59}, "Bader_charges": {"M": 3.24, "X": -1.5}, "gap_at_Γ_eV": {"r²SCAN+rVV10": 3.65, "PBE0-D3(BJ)": 5.32}}, "before the top": {"distances_Å": {"M–X": 1.6, "M–Y": 2.97, "Y–H": 1.01, "X–H": 2.53}, "Bader_charges": {"M": 3.23, "X": -1.5, "Y": -1.28, "H": 0.43}, "Y's_neighbours_Å": "H 1.01, H 1.02, H 1.02, Hf 2.22", "other_bonds_changed": {"made": {"Hf–N(Y)": 1}}, "gap_at_Γ_eV": {"r²SCAN+rVV10": 3.77, "PBE0-D3(BJ)": 5.45}}, "top": {"distances_Å": {"M–X": 1.75, "M–Y": 1.85, "Y–H": 1.4, "X–H": 1.13}, "Bader_charges": {"M": 3.23, "X": -1.41, "Y": -1.5, "H": 0.57}, "gap_at_Γ_eV": {"r²SCAN+rVV10": 3.61, "PBE0-D3(BJ)": 5.29}}, "products": {"distances_Å": {"M–X": 3.98, "M–Y": 1.72, "Y–H": 3.77, "X–H": 0.98}, "Bader_charges": {"M": 3.21, "X": -1.43, "Y": -1.66, "H": 0.66}, "Y's_neighbours_Å": "H 1.02, H 1.03, Si 1.72, Hf 2.25", "other_bonds_changed": {"made": {"Hf–N(Y)": 1, "O(X)–Si": 1}}, "gap_at_Γ_eV": {"r²SCAN+rVV10": 3.64, "PBE0-D3(BJ)": 5.3}}, "atoms_about_M_at_the_top_Å": "Si(M) 0.00 0.00 0.00; O -0.97 1.16 0.73; O 0.56 0.46 -1.53; O 1.32 0.45 1.00; O(X) 0.19 -1.69 0.41; N(Y) -1.57 -0.77 -0.60; H(H) -0.93 -1.66 0.26; H -1.50 -1.13 -1.55; H -2.42 -0.23 -0.59; Si 1.30 1.60 2.16; N -1.06 -0.75 2.91; N 2.10 -1.92 -1.45; Hf 0.32 -3.10 -1.15; O -2.13 0.09 -2.95; O -2.29 -2.71 1.52; N -3.67 -0.13 1.28; Si -1.23 -2.43 2.80; O -1.65 -3.45 -1.60; Si -3.64 -1.80 1.00; O 0.18 -3.34 2.59; O -0.40 -4.46 0.48; O -3.79 -2.43 -0.51", "rates": {"25 °C": {"log10_prefactor_per_s": 15.7, "log10_rate_once_there_per_s": -12.6, "log10_rate_at_1_bar_per_s": -47.5, "its_range_over_the_methods": [-53.5, -46.3], "free_energy_of_reaction_eV": 1.28}, "400 °C": {"log10_prefactor_per_s": 14.4, "log10_rate_once_there_per_s": 1.9, "log10_rate_at_1_bar_per_s": -18.7, "its_range_over_the_methods": [-21.4, -18.2], "free_energy_of_reaction_eV": 1.96}, "900 °C": {"log10_prefactor_per_s": 14.1, "log10_rate_once_there_per_s": 6.9, "log10_rate_at_1_bar_per_s": -8.8, "its_range_over_the_methods": [-10.3, -8.5], "free_energy_of_reaction_eV": 2.82}}}, "doubts": ["Some of these results are doubtful; see the notes after them."], "notes_on_the_results": {"doubts": ["The path's stretches weren't all joined by saddles' own descents, so it may have a further hump."]}}, {"cell": 1, "atoms_M_and_X": [99, 87], "chosen_for": "being typical", "outcome": "The path has 2 saddles. The molecule rests on another atom than M, and the barrier includes its move from there, where it may split more easily.", "over_the_free_gas_and_the_bare_film_eV": {"before the top": {"r²SCAN+rVV10": 0.92, "r²SCAN": 1.27, "rev-vdW-DF2": 1.08, "PBE0-D3(BJ)": 0.83}, "top": {"r²SCAN+rVV10": 2.96, "r²SCAN": 3.26, "rev-vdW-DF2": 3.24, "PBE0-D3(BJ)": 2.66}, "products": {"r²SCAN+rVV10": 1.29, "r²SCAN": 1.6, "rev-vdW-DF2": 1.65, "PBE0-D3(BJ)": 1.06}}, "barrier_eV": {"r²SCAN+rVV10": 2.04, "r²SCAN": 1.99, "rev-vdW-DF2": 2.15, "PBE0-D3(BJ)": 1.83}, "r²SCAN+rVV10": {"zero-point_energies_to_add_eV": {"before the top": 0.18, "top": 0.07, "products": 0.15}, "top's_imaginary_wavenumber_with_the_rest_of_the_film_held_per_cm": 201, "each_step's_start,_saddle_and_end_over_the_path's_start,_at_the_search's_settings,_eV": [[0.0, 2.1, 1.63], [1.64, 1.81, 0.41]], "bare_film": {"M's_neighbours_Å": "O 1.65, O 1.66, N 1.70, N 1.70", "X's_neighbours_Å": "Si 1.65, Hf 2.02, Hf 2.42", "angles_at_X_from_M_degrees": [85, 133], "distances_Å": {"M–X": 1.65}, "Bader_charges": {"M": 3.14, "X": -1.48}, "gap_at_Γ_eV": {"r²SCAN+rVV10": 3.65, "PBE0-D3(BJ)": 5.32}}, "before the top": {"distances_Å": {"M–X": 1.68, "M–Y": 3.17, "Y–H": 1.02, "X–H": 2.39}, "Bader_charges": {"M": 3.13, "X": -1.47, "Y": -1.26, "H": 0.46}, "Y's_neighbours_Å": "H 1.02, H 1.02, H 1.02, Hf 2.25", "other_bonds_changed": {"made": {"Hf–O": 4, "Hf–N(Y)": 1}, "parted": {"Hf–O": 3}}, "gap_at_Γ_eV": {"r²SCAN+rVV10": 3.63, "PBE0-D3(BJ)": 5.3}}, "top": {"distances_Å": {"M–X": 1.79, "M–Y": 2.43, "Y–H": 1.79, "X–H": 1.01}, "Bader_charges": {"M": 3.12, "X": -1.45, "Y": -1.35, "H": 0.67}, "other_bonds_changed": {"made": {"Hf–N": 1, "Hf–N(Y)": 1}, "parted": {"Hf–O": 2, "Hf–N": 1}}, "gap_at_Γ_eV": {"r²SCAN+rVV10": 3.74, "PBE0-D3(BJ)": 5.41}}, "products": {"distances_Å": {"M–X": 3.15, "M–Y": 1.74, "Y–H": 3.25, "X–H": 0.98}, "Bader_charges": {"M": 3.13, "X": -1.3, "Y": -1.67, "H": 0.65}, "Y's_neighbours_Å": "H 1.02, H 1.02, Si 1.74, Hf 2.30", "other_bonds_changed": {"made": {"Hf–N(Y)": 1}, "parted": {"Hf–O": 2}}, "gap_at_Γ_eV": {"r²SCAN+rVV10": 3.77, "PBE0-D3(BJ)": 5.46}}, "atoms_about_M_at_the_top_Å": "Si(M) 0.00 0.00 0.00; O 1.10 -1.19 0.14; N -1.34 -0.24 1.03; N -0.10 0.14 -1.70; O(X) 1.14 1.31 0.43; H(H) 0.60 2.08 0.04; H -1.90 1.50 -0.12; N(Y) -1.13 2.11 -0.38; H -1.01 1.95 -1.38; Hf 2.38 -0.25 -1.20; Si -2.43 -1.25 0.13; N -1.60 -2.18 -0.96; Si -1.22 0.14 2.70; O 1.88 0.03 2.78; Hf 1.71 2.06 2.37; O 0.42 3.62 2.03; O 0.24 4.10 -0.96; O -2.34 3.40 1.51; Hf -1.76 4.10 -0.36; O -3.65 2.84 -0.78; O 2.99 3.31 1.57", "rates": {"25 °C": {"log10_prefactor_per_s": 14.6, "log10_rate_once_there_per_s": -19.9, "log10_rate_at_1_bar_per_s": -46.4, "its_range_over_the_methods": [-51.6, -41.3], "free_energy_of_reaction_eV": 1.91}, "400 °C": {"log10_prefactor_per_s": 13.8, "log10_rate_once_there_per_s": -1.5, "log10_rate_at_1_bar_per_s": -18.2, "its_range_over_the_methods": [-20.4, -15.9], "free_energy_of_reaction_eV": 2.58}, "900 °C": {"log10_prefactor_per_s": 13.6, "log10_rate_once_there_per_s": 4.8, "log10_rate_at_1_bar_per_s": -8.3, "its_range_over_the_methods": [-9.6, -7.0], "free_energy_of_reaction_eV": 3.42}}}, "doubts": ["Some of these results are doubtful; see the notes after them."], "notes_on_the_results": {"doubts": ["With the gas taken from the path's start, the film relaxes to a form 0.71 eV over its first, so energies over the bare film may be too high by as much, and the barrier off by as much.", "The path's stretches weren't all joined by saddles' own descents, so it may have a further hump."]}}, {"cell": 1, "atoms_M_and_X": [101, 56], "chosen_for": "low products", "outcome": "The path has 2 saddles. The barrier counts from another minimum of the molecule's, which lies 0.58 eV under the path's start. The molecule rests on another atom than M, and the barrier includes its move from there, where it may split more easily. The products' lowest form is 0.73 eV under the path's own end.", "over_the_free_gas_and_the_bare_film_eV": {"before the top": {"r²SCAN+rVV10": -0.28, "r²SCAN": 0.06, "rev-vdW-DF2": -0.08, "PBE0-D3(BJ)": -0.37}, "top": {"r²SCAN+rVV10": 1.11, "r²SCAN": 1.49, "rev-vdW-DF2": 1.07, "PBE0-D3(BJ)": 1.14}, "products": {"r²SCAN+rVV10": -0.27, "r²SCAN": 0.1, "rev-vdW-DF2": -0.19, "PBE0-D3(BJ)": -0.27}}, "barrier_eV": {"r²SCAN+rVV10": 1.39, "r²SCAN": 1.42, "rev-vdW-DF2": 1.15, "PBE0-D3(BJ)": 1.51}, "r²SCAN+rVV10": {"zero-point_energies_to_add_eV": {"before the top": 0.16, "top": -0.01, "products": 0.12}, "top's_imaginary_wavenumber_with_the_rest_of_the_film_held_per_cm": 1018, "each_step's_start,_saddle_and_end_over_the_path's_start,_at_the_search's_settings,_eV": [[0.0, 0.79, 0.46], [0.47, 0.5, 0.13]], "bare_film": {"M's_neighbours_Å": "O 1.61, O 1.62, N 1.68, O 1.70", "X's_neighbours_Å": "Si 1.61, Hf 2.11", "angles_at_X_from_M_degrees": [97], "distances_Å": {"M–X": 1.61}, "Bader_charges": {"M": 3.19, "X": -1.5}, "gap_at_Γ_eV": {"r²SCAN+rVV10": 3.65, "PBE0-D3(BJ)": 5.32}}, "before the top": {"distances_Å": {"M–X": 1.61, "M–Y": 3.45, "Y–H": 1.02, "X–H": 2.82}, "Bader_charges": {"M": 3.2, "X": -1.49, "Y": -1.41, "H": 0.44}, "Y's_neighbours_Å": "H 1.02, H 1.03, H 1.05, Hf 2.25", "other_bonds_changed": {"made": {"Hf–N(Y)": 1}}, "gap_at_Γ_eV": {"r²SCAN+rVV10": 3.64, "PBE0-D3(BJ)": 5.32}}, "top": {"distances_Å": {"M–X": 1.87, "M–Y": 1.85, "Y–H": 1.29, "X–H": 1.18}, "Bader_charges": {"M": 3.17, "X": -1.42, "Y": -1.54, "H": 0.57}, "gap_at_Γ_eV": {"r²SCAN+rVV10": 3.59, "PBE0-D3(BJ)": 5.27}}, "products": {"distances_Å": {"M–X": 3.91, "M–Y": 1.72, "Y–H": 2.67, "X–H": 1.01}, "Bader_charges": {"M": 3.17, "X": -1.31, "Y": -1.69, "H": 0.63}, "Y's_neighbours_Å": "H 1.02, H 1.02, Si 1.72, Hf 2.48", "other_bonds_changed": {"made": {"Hf–O(X)": 2, "Hf–N(Y)": 1}, "parted": {"Hf–N": 1, "Hf–O(X)": 1, "Hf–O": 1}}, "gap_at_Γ_eV": {"r²SCAN+rVV10": 3.49, "PBE0-D3(BJ)": 5.19}}, "rates": {"25 °C": {"log10_prefactor_per_s": 15.8, "log10_rate_once_there_per_s": -7.8, "log10_rate_at_1_bar_per_s": -13.8, "its_range_over_the_methods": [-20.1, -13.1], "free_energy_of_reaction_eV": 0.32}, "400 °C": {"log10_prefactor_per_s": 14.6, "log10_rate_once_there_per_s": 4.2, "log10_rate_at_1_bar_per_s": -3.6, "its_range_over_the_methods": [-6.4, -3.2], "free_energy_of_reaction_eV": 0.99}, "900 °C": {"log10_prefactor_per_s": 14.3, "log10_rate_once_there_per_s": 8.3, "log10_rate_at_1_bar_per_s": 0.1, "its_range_over_the_methods": [-1.5, 0.3], "free_energy_of_reaction_eV": 1.85}}}}, {"cell": 2, "atoms_M_and_X": [91, 75], "chosen_for": "a low top", "outcome": "The path has 2 saddles. The barrier counts from another minimum of the molecule's, which lies 0.24 eV under the path's start. The molecule rests on another atom than M, and the barrier includes its move from there, where it may split more easily. M and X stay bonded in the products.", "over_the_free_gas_and_the_bare_film_eV": {"top": {"r²SCAN+rVV10": 0.52, "r²SCAN": 0.85, "rev-vdW-DF2": 0.64, "PBE0-D3(BJ)": 0.51}, "products": {"r²SCAN+rVV10": 0.33, "r²SCAN": 0.66, "rev-vdW-DF2": 0.41, "PBE0-D3(BJ)": 0.31}}, "r²SCAN+rVV10": {"zero-point_energies_to_add_eV": {"before the top": 0.1, "top": 0.08, "products": 0.13}, "top's_imaginary_wavenumber_with_the_rest_of_the_film_held_per_cm": 177, "each_step's_start,_saddle_and_end_over_the_path's_start,_at_the_search's_settings,_eV": [[0.0, 1.07, 0.67], [0.44, 1.22, 1.02]], "bare_film": {"M's_neighbours_Å": "O 1.59, O 1.61, O 1.69, N 1.70", "X's_neighbours_Å": "Si 1.61, Hf 2.00", "angles_at_X_from_M_degrees": [166], "distances_Å": {"M–X": 1.61}, "Bader_charges": {"M": 3.22, "X": -1.49}, "gap_at_Γ_eV": {"r²SCAN+rVV10": 3.14, "PBE0-D3(BJ)": 4.85}}, "before the top": {"distances_Å": {"M–X": 1.61, "M–Y": 4.47, "Y–H": 1.02, "X–H": 4.83}, "Bader_charges": {"M": 3.22, "X": -1.49, "Y": -1.24, "H": 0.41}, "Y's_neighbours_Å": "H 1.02, H 1.02, H 1.02, Hf 2.47", "other_bonds_changed": {"made": {"Hf–N(Y)": 1}}, "gap_at_Γ_eV": {"r²SCAN+rVV10": 3.06, "PBE0-D3(BJ)": 4.75}}, "top": {"distances_Å": {"M–X": 1.69, "M–Y": 2.44, "Y–H": 3.41, "X–H": 0.99}, "Bader_charges": {"M": 3.18, "X": -1.46, "Y": -1.47, "H": 0.63}, "other_bonds_changed": {"made": {"Hf–N(Y)": 1}}, "gap_at_Γ_eV": {"r²SCAN+rVV10": 3.17, "PBE0-D3(BJ)": 4.87}}, "products": {"distances_Å": {"M–X": 1.72, "M–Y": 1.95, "Y–H": 3.26, "X–H": 0.98}, "Bader_charges": {"M": 3.2, "X": -1.44, "Y": -1.56, "H": 0.62}, "Y's_neighbours_Å": "H 1.02, H 1.02, Si 1.95, Hf 2.30", "other_bonds_changed": {"made": {"Hf–N(Y)": 1}}, "gap_at_Γ_eV": {"r²SCAN+rVV10": 3.23, "PBE0-D3(BJ)": 4.93}}, "rates": {"25 °C": {"log10_prefactor_per_s": 12.4, "its_range_over_the_methods": [-12.6, -11.4], "free_energy_of_reaction_eV": 0.92}, "400 °C": {"log10_prefactor_per_s": 12.1, "its_range_over_the_methods": [-2.5, 0.1], "free_energy_of_reaction_eV": 1.58}, "900 °C": {"log10_prefactor_per_s": 12.0, "log10_rate_at_1_bar_per_s": 2.1, "its_range_over_the_methods": [0.6, 2.1], "free_energy_of_reaction_eV": 2.42}}}, "doubts": ["Some of these results are doubtful; see the notes after them."], "notes_on_the_results": {"doubts": ["The path's stretches weren't all joined by saddles' own descents, so it may have a further hump."]}}, {"cell": 2, "atoms_M_and_X": [98, 88], "chosen_for": "a low top", "outcome": "The path has 3 saddles. The barrier counts from another minimum of the molecule's, which lies 0.42 eV under the path's start. The molecule rests on another atom than M, and the barrier includes its move from there, where it may split more easily. With the rest of the film held, the reacting atoms have no unstable vibration at the top, so their softest stands in for it, and any rate is rougher.", "over_the_free_gas_and_the_bare_film_eV": {"before the top": {"r²SCAN+rVV10": -1.48, "r²SCAN": -1.14, "rev-vdW-DF2": -1.25, "PBE0-D3(BJ)": -1.45}, "top": {"r²SCAN+rVV10": 0.43, "r²SCAN": 0.79, "rev-vdW-DF2": 0.52, "PBE0-D3(BJ)": 0.43}, "products": {"r²SCAN+rVV10": -0.04, "r²SCAN": 0.28, "rev-vdW-DF2": 0.23, "PBE0-D3(BJ)": -0.19}}, "barrier_eV": {"r²SCAN+rVV10": 1.91, "r²SCAN": 1.93, "rev-vdW-DF2": 1.77, "PBE0-D3(BJ)": 1.88}, "r²SCAN+rVV10": {"zero-point_energies_to_add_eV": {"before the top": 0.13, "top": 0.1, "products": 0.12}, "each_step's_start,_saddle_and_end_over_the_path's_start,_at_the_search's_settings,_eV": [[0.0, 0.11, -0.22], [-0.22, 1.42, 1.3], [1.3, 1.48, 1.02]], "bare_film": {"M's_neighbours_Å": "O 1.59, O 1.62, O 1.65, N 1.70", "X's_neighbours_Å": "Si 1.59, Hf 2.02", "angles_at_X_from_M_degrees": [132], "distances_Å": {"M–X": 1.59}, "Bader_charges": {"M": 3.21, "X": -1.5}, "gap_at_Γ_eV": {"r²SCAN+rVV10": 3.14, "PBE0-D3(BJ)": 4.85}}, "before the top": {"distances_Å": {"M–X": 1.59, "M–Y": 3.63, "Y–H": 1.03, "X–H": 3.5}, "Bader_charges": {"M": 3.21, "X": -1.5, "Y": -1.32, "H": 0.44}, "Y's_neighbours_Å": "H 1.03, H 1.03, H 1.03, Hf 2.29", "other_bonds_changed": {"made": {"Hf–N(Y)": 1}}, "gap_at_Γ_eV": {"r²SCAN+rVV10": 3.27, "PBE0-D3(BJ)": 4.95}}, "top": {"distances_Å": {"M–X": 2.35, "M–Y": 1.85, "Y–H": 2.55, "X–H": 0.97}, "Bader_charges": {"M": 3.14, "X": -1.33, "Y": -1.63, "H": 0.6}, "other_bonds_changed": {"made": {"Hf–O(X)": 1, "Hf–O": 2, "Hf–N(Y)": 1}, "parted": {"Hf–O": 1}}, "gap_at_Γ_eV": {"r²SCAN+rVV10": 3.34, "PBE0-D3(BJ)": 5.05}}, "products": {"distances_Å": {"M–X": 2.79, "M–Y": 1.83, "Y–H": 2.7, "X–H": 0.97}, "Bader_charges": {"M": 3.16, "X": -1.33, "Y": -1.64, "H": 0.63}, "Y's_neighbours_Å": "H 1.03, H 1.04, Si 1.83, Hf 2.37", "other_bonds_changed": {"made": {"Hf–O(X)": 1, "Hf–O": 2, "Hf–N(Y)": 1}, "parted": {"Hf–N": 1, "Hf–O": 2}}, "gap_at_Γ_eV": {"r²SCAN+rVV10": 3.46, "PBE0-D3(BJ)": 5.12}}, "atoms_about_M_at_the_top_Å": "Si(M) 0.00 0.00 0.00; O -1.12 -1.21 0.05; O -0.97 1.20 0.61; N 0.10 0.69 -1.55; N(Y) 1.36 -1.15 0.50; H 0.93 -2.01 0.13; H 1.25 -1.15 1.53; O(X) 1.63 1.59 0.61; H(H) 2.18 1.19 -0.09; Hf -1.60 1.86 -1.62; Si 1.27 0.71 -2.72; O 0.76 -0.18 3.01; N 0.23 -2.77 -1.63; O 2.72 1.00 -1.91; Hf 2.13 1.31 2.76; O 0.67 2.86 2.36; O 3.39 -0.14 1.83; O 2.86 -1.98 -1.88; Hf 3.58 -1.81 0.37; Hf 1.59 3.91 0.77; O 2.63 3.63 -1.03; O 4.57 -0.32 -0.62; Si 3.50 2.47 -1.77; N 3.81 2.54 2.06; Hf 4.83 1.00 1.07; O 4.74 2.29 -0.72", "rates": {"25 °C": {"log10_prefactor_per_s": 12.9, "log10_rate_once_there_per_s": -19.3, "log10_rate_at_1_bar_per_s": -19.3, "its_range_over_the_methods": [-19.8, -17.0], "free_energy_of_reaction_eV": 0.55}, "400 °C": {"log10_prefactor_per_s": 12.6, "log10_rate_once_there_per_s": -1.7, "log10_rate_at_1_bar_per_s": -1.7, "its_range_over_the_methods": [-2.5, -0.8], "free_energy_of_reaction_eV": 1.21}, "900 °C": {"log10_prefactor_per_s": 12.5, "log10_rate_once_there_per_s": 4.3, "log10_rate_at_1_bar_per_s": 2.1, "its_range_over_the_methods": [0.6, 2.1], "free_energy_of_reaction_eV": 2.05}}}}, {"cell": 3, "atoms_M_and_X": [95, 43], "chosen_for": "being typical", "outcome": "The path has 3 saddles. The barrier counts from another minimum of the molecule's, which lies 0.54 eV under the path's start. The molecule rests on another atom than M, and the barrier includes its move from there, where it may split more easily. With the rest of the film held, the reacting atoms have no unstable vibration at the top, so their softest stands in for it, and any rate is rougher. The products' lowest form is 0.75 eV under the path's own end.", "over_the_free_gas_and_the_bare_film_eV": {"before the top": {"r²SCAN+rVV10": 0.13, "r²SCAN": 0.45, "rev-vdW-DF2": 0.45, "PBE0-D3(BJ)": 0.03}, "top": {"r²SCAN+rVV10": 2.37, "r²SCAN": 2.71, "rev-vdW-DF2": 2.43, "PBE0-D3(BJ)": 2.26}, "products": {"r²SCAN+rVV10": 0.85, "r²SCAN": 1.17, "rev-vdW-DF2": 1.11, "PBE0-D3(BJ)": 0.73}}, "barrier_eV": {"r²SCAN+rVV10": 2.24, "r²SCAN": 2.26, "rev-vdW-DF2": 1.97, "PBE0-D3(BJ)": 2.23}, "r²SCAN+rVV10": {"zero-point_energies_to_add_eV": {"before the top": 0.19, "top": 0.09, "products": 0.13}, "each_step's_start,_saddle_and_end_over_the_path's_start,_at_the_search's_settings,_eV": [[0.0, 1.43, 1.04], [1.16, 1.68, 1.62], [1.69, 1.69, 0.94]], "bare_film": {"M's_neighbours_Å": "O 1.60, N 1.65, O 1.69, N 1.73", "X's_neighbours_Å": "Si 1.60, Hf 2.08, Hf 2.26", "angles_at_X_from_M_degrees": [94, 154], "distances_Å": {"M–X": 1.6}, "Bader_charges": {"M": 3.17, "X": -1.51}, "gap_at_Γ_eV": {"r²SCAN+rVV10": 3.23, "PBE0-D3(BJ)": 4.96}}, "before the top": {"distances_Å": {"M–X": 1.6, "M–Y": 5.59, "Y–H": 1.02, "X–H": 5.98}, "Bader_charges": {"M": 3.17, "X": -1.51, "Y": -1.27, "H": 0.46}, "Y's_neighbours_Å": "H 1.02, H 1.02, H 1.02, Hf 2.18", "other_bonds_changed": {"made": {"Hf–N(Y)": 1, "Hf–O": 1}, "parted": {"Hf–N": 1}}, "gap_at_Γ_eV": {"r²SCAN+rVV10": 3.46, "PBE0-D3(BJ)": 5.19}}, "top": {"distances_Å": {"M–X": 2.1, "M–Y": 1.89, "Y–H": 2.47, "X–H": 1.03}, "Bader_charges": {"M": 3.12, "X": -1.42, "Y": -1.66, "H": 0.64}, "other_bonds_changed": {"made": {"Hf–O": 3, "Hf–N(Y)": 2}, "parted": {"Hf–O": 1, "Hf–N": 1}}, "gap_at_Γ_eV": {"r²SCAN+rVV10": 3.42, "PBE0-D3(BJ)": 5.19}}, "products": {"distances_Å": {"M–X": 3.72, "M–Y": 1.74, "Y–H": 3.3, "X–H": 1.0}, "Bader_charges": {"M": 3.14, "X": -1.35, "Y": -1.64, "H": 0.65}, "Y's_neighbours_Å": "H 1.03, H 1.04, Si 1.74, Hf 2.21", "other_bonds_changed": {"made": {"Hf–O": 4, "Hf–N": 1, "Hf–O(X)": 1, "Hf–N(Y)": 1}, "parted": {"Hf–O": 2, "Hf–N": 1}}, "gap_at_Γ_eV": {"r²SCAN+rVV10": 3.33, "PBE0-D3(BJ)": 5.05}}, "atoms_about_M_at_the_top_Å": "Si(M) 0.00 0.00 0.00; N 0.71 -1.08 1.12; O 1.30 1.09 -0.29; N -0.42 -1.02 -1.39; N(Y) -1.05 1.40 -0.71; O(X) -1.57 0.22 1.38; H(H) -2.23 -0.23 0.73; H -0.98 1.29 -1.73; H -2.09 1.44 -0.63; Si 0.54 -0.45 -2.76; Si -2.15 -1.14 -1.63; Hf -0.50 -0.96 2.86; O -3.10 -0.65 -0.37; O 0.35 1.19 -2.95; Hf 0.35 3.09 -0.84; N -0.21 3.09 1.12; O 0.16 0.89 3.20; Hf -2.15 2.37 1.43; O -2.46 0.04 -2.71; O -2.30 -1.97 2.73; N -3.75 1.96 0.02; O -0.89 3.49 -2.43; Si -4.45 0.48 -0.41; Hf -4.12 -0.93 2.59", "rates": {"25 °C": {"log10_prefactor_per_s": 14.1, "log10_rate_once_there_per_s": -23.9, "log10_rate_at_1_bar_per_s": -37.1, "its_range_over_the_methods": [-42.8, -35.2], "free_energy_of_reaction_eV": 1.45}, "400 °C": {"log10_prefactor_per_s": 13.2, "log10_rate_once_there_per_s": -3.6, "log10_rate_at_1_bar_per_s": -14.4, "its_range_over_the_methods": [-16.9, -13.5], "free_energy_of_reaction_eV": 2.13}, "900 °C": {"log10_prefactor_per_s": 12.9, "log10_rate_once_there_per_s": 3.3, "log10_rate_at_1_bar_per_s": -6.5, "its_range_over_the_methods": [-8.0, -6.0], "free_energy_of_reaction_eV": 3.01}}}, "doubts": ["Some of these results are doubtful; see the notes after them."], "notes_on_the_results": {"doubts": ["The path's stretches weren't all joined by saddles' own descents, so it may have a further hump."]}}], "run_times": ["r²SCAN+rVV10 relaxation of the film alone, in VASP, 3 runs (110 atoms): 228 to 423 s each on 16 vCPUs (AMD EPYC, Intel Xeon).", "a search for the reaction's paths with the learned potential PET-MAD and D3(BJ), 3 runs (114 atoms): 5,613 to 7,563 s each on 8 vCPUs (AMD EPYC, Intel Xeon).", "r²SCAN+rVV10 search for the saddle and its two sides, in VASP, with the learned potential PET-MAD choosing the steps, 6 runs (114 atoms): 3,652 to 11,244 s each on 16 vCPUs (AMD EPYC, Intel Xeon).", "r²SCAN+rVV10 relaxation of the products, in VASP, with the learned potential PET-MAD choosing the steps, 6 runs (114 atoms): 224 to 506 s each on 16 vCPUs (AMD EPYC, Intel Xeon).", "r²SCAN+rVV10 relaxation of the film once the gas is taken out, in VASP, with the learned potential PET-MAD choosing the steps, 6 runs (110 atoms): 333 to 1,999 s each on 16 vCPUs (AMD EPYC, Intel Xeon).", "a search for the molecule's other poses with the learned potential PET-MAD and D3(BJ), 6 runs (114 atoms): 75 to 190 s each on 4 vCPUs (AMD EPYC).", "single points in r²SCAN+rVV10, then rev-vdW-DF2, then r²SCAN, then PBE0-D3(BJ), in VASP, 22 runs (4 to 114 atoms): 165 to 3,532 s each on 16 vCPUs (AMD EPYC, Intel Xeon).", "r²SCAN+rVV10 vibrations of the reacting atoms, by finite differences, in VASP, 24 runs (110 to 114 atoms): 590 to 3,315 s each on 16 vCPUs (AMD EPYC, Intel Xeon).", "r²SCAN+rVV10 single points with no spin, opposed spins and as a triplet, in VASP, 12 runs (114 atoms): 767 to 2,084 s each on 16 vCPUs (AMD EPYC, Intel Xeon).", "r²SCAN+rVV10 relaxation of the intact molecule, in VASP, with the learned potential PET-MAD choosing the steps (114 atoms): 225 s on 16 vCPUs (AMD EPYC).", "r²SCAN+rVV10 relaxation and vibrations of the free gas, in VASP (4 atoms): 650 s on 16 vCPUs (Intel Xeon)."]}